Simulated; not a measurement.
{"formula": "Y4Bi2N", "space_group": "I4/mmm", "property": "magnetic ground state among collinear orders", "method": {"name": "r²SCAN+rVV10", "program": "dft", "known_error": "On metals with no moment on V to Ni or in an f shell in our tests, it told rightly whether a magnet has a net moment or is an antiferromagnet in 4 of 7, gave moments to 7 of 18 that have no magnetic order, and made weak magnets' moments several times too large. Its competing phases and elements may have used any of our builds. Put on one zero, their energies agreed within 0.13 meV per atom in nine of ten, but about one magnetic run in fifty ended in another state."}, "notes": ["The moments are spins alone, and a site's is that within a sphere whose radius is about 0.4 of its atom's shortest bond.", "A label such as Y1 counts that element's sites, in the structure's order.", "The values with spin–orbit coupling rest on a further run, with no atom moved and the spins started along c. All the others leave it out."], "caution": "Some of these results are doubtful; see the notes after them.", "values": {"magnetic_order": "ferromagnetic", "kind_of_order_is_decided_in_this_method": false, "net_moment_μB_per_formula_unit": 1.46, "magnetisation_T": 0.097, "site_moments_μB": {"Y1": 0.09, "Y2": 0.14}, "spin_polarisation_at_fermi_level_percent": -29, "with_spin_orbit": {"net_spin_moment_μB_per_formula_unit": 1.54}, "without_it_on_the_same_k_points": {"net_spin_moment_μB_per_formula_unit": 1.54}, "list_of_orders": [{"order": "parallel spins", "energy_meV_per_magnetic_atom": 0}, {"order": "no moments", "energy_meV_per_magnetic_atom": 8.5}]}, "structure": {"cell": {"a": 4.664, "c": 16.217}, "sites": [["Y", "4c", 0, 0.5, 0], ["Y", "4e", 0, 0, 0.1603], ["Bi", "4e", 0, 0, 0.3554], ["N", "2a", 0, 0, 0]], "relaxed_in": "r²SCAN+rVV10", "starting_structure": "a calculated one from the Alexandria database"}, "ground_state": {"method": "r²SCAN+rVV10", "program": "dft", "energy_above_hull_meV_per_atom": 103}, "notes_on_the_results": {"notes": ["By their coarse meshes of k-points, the list's energies can be several meV off.", "The polarisation is averaged over about 0.1 eV, and is negative since it favours the minority spin.", "The magnetic order is undecided, since the lowest states are too close to rank with confidence. One of them has no moments, and the values are for another. The pairs that N bridges at over 140° are Y–N–Y at 4.66 Å (180°) and 5.20 Å (180°). DFT often gives a metal weak moments that the real one lacks, so this one's may not be real.", "No state is clearly lower than this one, of those found from eight collinear starts. The list's distances and energies, per Y, are from rougher runs with fewer k-points, on the structure relaxed from parallel spins. With the two compared states relaxed and with the full k-points, the best other state lies 2.7 meV per Y higher. One rougher run, whose opposed spins are slight within the atomic spheres, ended 2.9 meV per Y above parallel spins, and isn't counted among the other states."]}}